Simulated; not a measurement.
{"formula": "Gd2Te3", "space_group": "Pnma", "property": "magnetic ground state among collinear orders", "method": {"name": "r²SCAN+rVV10", "program": "dft", "known_error": "On compounds whose moments are Gd's in our tests, it told rightly whether a magnet has a net moment or is an antiferromagnet in 74 of 88, and gave a net moment to 14 of the 68 antiferromagnets. Its competing phases and elements may have used any of our builds. Put on one zero, their energies agreed within 0.13 meV per atom in nine of ten, but about one magnetic run in fifty ended in another state."}, "notes": ["The moments are spins alone, and a site's is that within a sphere whose radius is about 0.4 of its atom's shortest bond.", "A label such as Gd1 counts that element's sites, in the structure's order.", "The values with spin–orbit coupling rest on a further run, with no atom moved and the spins started along c. All the others leave it out.", "The ground state's band edges weren't searched for again with spin–orbit coupling, so its gap with that may be too wide. The ground state's two gaps alone don't show whether spin–orbit coupling has inverted the bands.", "With spin–orbit coupling a gap in r²SCAN+rVV10 is usually too narrow, unless the bands are inverted, so it needn't be nearer the real one than the gap without."], "caution": "Some of these results are doubtful; see the notes after them.", "structure": {"cell": {"a": 12.03, "b": 4.312, "c": 11.856}, "sites": [["Gd", "4c", 0.0167, 0.25, 0.1877], ["Gd", "4c", 0.1954, 0.25, 0.4987], ["Te", "4c", 0.1184, 0.25, 0.9434], ["Te", "4c", 0.276, 0.25, 0.1961], ["Te", "4c", 0.4564, 0.25, 0.8758]], "relaxed_in": "r²SCAN+rVV10", "starting_structure": "a calculated one from the Materials Project"}, "values": {"magnetic_order": "antiferromagnetic", "kind_of_order_is_decided_in_this_method": false, "net_moment_μB_per_formula_unit": 0.0, "site_moments_μB": {"Gd1": [7.05, -7.05], "Gd2": [7.07, -7.07], "Te2": [0.04, -0.04]}, "with_spin_orbit": {"sizes_of_spin_moments_μB": {"Gd": 7.04}}, "without_it_on_the_same_k_points": {"sizes_of_spin_moments_μB": {"Gd": 7.06}}, "list_of_orders": [{"order": "the ground state's order (spins opposed in all of the Gd1–Gd2 pairs at 4.27 Å, all at 4.45 Å, all at 6.07 Å, all at 6.20 Å and all of the Gd2–Gd2 pairs at 6.44 Å)", "energy_meV_per_magnetic_atom": -4.3}, {"order": "spins opposed in 3/4 of the Gd1–Gd2 pairs at 4.27 Å, 3/4 at 4.45 Å, 3/4 at 6.07 Å, 3/4 at 6.20 Å and all of the Gd2–Gd2 pairs at 6.44 Å", "energy_meV_per_magnetic_atom": -3.5}, {"order": "spins opposed in half of the Gd1–Gd2 pairs at 4.27 Å, all at 4.45 Å, half at 6.07 Å, all at 6.20 Å and half of the Gd2–Gd2 pairs at 6.44 Å", "energy_meV_per_magnetic_atom": -3.3}, {"order": "parallel spins", "energy_meV_per_magnetic_atom": 0}]}, "ground_state": {"method": "r²SCAN+rVV10", "program": "dft", "energy_above_hull_meV_per_atom": 0}, "notes_on_the_results": {"notes": ["By their coarse meshes of k-points, the list's energies can be several meV off.", "The magnetic order is undecided, since the lowest states are too close to rank with confidence. One of them has a net moment of 3.5 μB per formula unit, and the values are for another. Spins are opposed in all of the Gd1–Gd2 pairs at 4.27 Å and in none of the Gd1–Gd1 pairs at 4.31 Å. The spins form alternating (210) layers, 1.2 to 2.3 Å apart. The pairs that Te bridges at over 140° are Gd–Te–Gd at 6.07 Å (149°), all opposed; and Gd–Te–Gd at 6.20 Å (156 to 160°), 2/3 opposed.", "This is the lowest state found from 48 collinear starts. The list's distances and energies, per Gd, are from rougher runs with fewer k-points, on the structure relaxed from parallel spins. With the full k-points, and relaxed only where that promised a gain, this state lies 4.3 meV per Gd below parallel spins. Relaxing this order promised next to no gain, so its structure is the one to which the parallel start relaxed. The gap depends on the order: in r²SCAN+rVV10 and on the same k-points, another state, with a net moment of 3.5 μB per formula unit, has a gap that is 0.08 eV narrower. The list leaves out further states, from −3.3 up.", "In r²SCAN+rVV10, a gap as narrow as this crystal's is often half the real one, or less."]}}